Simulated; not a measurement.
{"formula": "As2Te3", "space_group": "R-3m", "property": "Seebeck coefficient against doping and temperature", "of": {"carriers": "holes"}, "method": {"name": "Boltzmann equation at a constant relaxation time, on HSE06's bands with spin–orbit coupling, as our own script fitted them to its levels and r²SCAN's", "program": "The DFT code and BoltzTraP2 26.3.1", "known_error": "In our tests on 16 doped crystals with gaps under 1 eV in r²SCAN, it missed 66 measured coefficients by 20 μV/K in the median, and nine in ten by under 70. Our checks add no k-points between the lines that a note describes, so a value can occasionally be off by several times what they show, above all where many bands cross near an edge, as in a supercell."}, "notes": ["The undoped values hang on the gap, and the coefficient above all on the assumption that electrons and holes have the same relaxation time. At 300 K they hold only for a perfect crystal, since a real one's defects can outnumber so few carriers.", "Each mass is that of one parabolic band with as many holes and the same conductivity or Seebeck coefficient. Those are of the holes alone, and count the undoped crystal's own among them.", "The values without an axis are for grains of all orientations side by side.", "While one sign of carrier conducts, the coefficient depends on how the relaxation time changes with energy, and not on its length. The second set of values has scattering in proportion to the density of states, which in doped crystals missed measurements by more, nearly always falling short, and sometimes had the wrong sign.", "Doping only moves the Fermi level in the static crystal's bands, which is crude at 10²¹ per cm³. Phonon drag and polarons are left out, and whether the crystal can be so doped or so heated isn't calculated.", "The remaining notes are on the crystal's structure and ground state.", "A real form can lie above another if it is made at high pressure or temperature. DFT can also misrank two forms, as r²SCAN puts rutile above anatase, and hcp Co above bcc.", "The ground state's two gaps alone don't show whether spin–orbit coupling has inverted the bands."], "caution": "Some of these results are doubtful; see the notes after them.", "structure": {"cell": {"a": 4.048, "c": 29.965}, "sites": [["As", "6c", 0, 0, 0.3949], ["Te", "3a", 0, 0, 0], ["Te", "6c", 0, 0, 0.2188]], "relaxed_in": "r²SCAN+rVV10", "starting_structure": "a calculated one from the Materials Project"}, "values": {"net_doping_per_cm3": [1e+18, 1e+19, 1e+20, 1e+21], "seebeck_coefficient_microvolt_per_K": {"300 K": [451, 259, 106, 46], "600 K": [119, 356, 196, 84], "900 K": [-62, 110, 254, 122]}, "seebeck_coefficient_with_scattering_by_density_of_states_microvolt_per_K": {"300 K": [389, 198, 42, 6], "600 K": [-70, 256, 106, 18], "900 K": [-129, -24, 146, 41]}, "seebeck_coefficient_by_axis_microvolt_per_K": {"a": {"300 K": [450, 258, 106, 50], "600 K": [73, 355, 199, 90], "900 K": [-91, 83, 258, 127]}, "c": {"300 K": [453, 260, 104, 34], "600 K": [270, 357, 186, 68], "900 K": [52, 201, 243, 107]}}, "conductivity_over_relaxation_time_1e18_per_ohm_m_s": {"300 K": [0.16, 1.6, 13, 69], "600 K": [0.31, 1.2, 10, 65], "900 K": [2.0, 2.0, 8.6, 61]}, "conductivity_over_relaxation_time_by_axis_1e18_per_ohm_m_s": {"a": {"300 K": [0.17, 1.7, 14, 77], "600 K": [0.35, 1.3, 11, 74], "900 K": [2.4, 2.4, 9.5, 70]}, "c": {"300 K": [0.14, 1.4, 11, 51], "600 K": [0.21, 1.0, 8.8, 47], "900 K": [1.2, 1.4, 6.9, 43]}}, "undoped_seebeck_coefficient_microvolt_per_K": {"300 K": -170, "600 K": -96, "900 K": -82}, "undoped_seebeck_coefficient_with_scattering_by_density_of_states_microvolt_per_K": {"300 K": -447, "600 K": -210, "900 K": -138}, "undoped_seebeck_coefficient_by_axis_microvolt_per_K": {"a": {"300 K": -242, "600 K": -140, "900 K": -110}, "c": {"300 K": 116, "600 K": 85, "900 K": 31}}, "undoped_conductivity_over_relaxation_time_1e18_per_ohm_m_s": {"300 K": 0.0026, "600 K": 0.31, "900 K": 2.0}, "undoped_conductivity_over_relaxation_time_by_axis_1e18_per_ohm_m_s": {"a": {"300 K": 0.0032, "600 K": 0.37, "900 K": 2.4}, "c": {"300 K": 0.0016, "600 K": 0.18, "900 K": 1.2}}, "undoped_carriers_of_each_sign_per_cm3": {"300 K": 6100000000000000.0, "600 K": 1e+18, "900 K": 8.6e+18}, "fermi_level_below_the_valence_band_top_eV": {"300 K": [-0.07, -0.01, 0.09, 0.27], "600 K": [-0.19, -0.09, 0.04, 0.25], "900 K": [-0.21, -0.18, -0.02, 0.23]}, "conductivity_mass_in_electron_masses": {"300 K": [0.17, 0.18, 0.22, 0.41], "600 K": [0.24, 0.24, 0.27, 0.44], "900 K": [0.31, 0.31, 0.33, 0.46]}, "seebeck_mass_in_electron_masses": {"300 K": [0.72, 0.73, 0.83, 1.5], "600 K": [0.9, 0.91, 1.0, 1.5], "900 K": [1.1, 1.1, 1.2, 1.5]}, "highest_power_factor_over_relaxation_time_1e10_W_per_m_K2_s": {"300 K": 15, "600 K": 48, "900 K": 91}, "doping_at_that_power_factor_per_cm3": {"300 K": 9e+20, "600 K": 6e+20, "900 K": 1e+21}, "seebeck_coefficient_at_that_power_factor_microvolt_per_K": {"300 K": 49, "600 K": 104, "900 K": 122}, "with_a_coefficient_of_at_least_100_microvolt_per_K": {"highest_power_factor_over_relaxation_time_1e10_W_per_m_K2_s": {"300 K": 14}, "doping_at_that_power_factor_per_cm3": {"300 K": 7e+19}, "seebeck_coefficient_at_that_power_factor_microvolt_per_K": {"300 K": 127}}, "gap_of_these_bands_eV": 0.38}, "ground_state": {"method": "r²SCAN+rVV10", "program": "dft", "energy_above_hull_meV_per_atom": 17, "magnetic_order": "none"}, "notes_on_the_results": {"notes": ["The bands are r²SCAN's, corrected by a fit to HSE06's own levels at 52 k-points. Near the edges the fit misses a point that is left out of it by about 6 meV, on average.", "The bands have a gap of 0.38 eV, against a gap of 0.22 eV in r²SCAN with spin–orbit coupling.", "Within 0.3 eV of their top, the valence bands have maxima at a point near k = (0, 0.12, 1.21) (6 valleys) and at Γ (one valley, 0.13 eV lower). Here k is in the reciprocal axes of the conventional cell. Valleys with a barrier of under 15 meV between them count as one. Where two bands cross, the interpolation can make the crossing look like a valley.", "The sums count the calculated bands' states within 1.2 eV of the band edges, with BoltzTraP2's limit on the Fermi function's argument (fd._FD_XMAX) set to 60. For the second set, our script finds the mean squared velocity at each energy in bins of 0.005 meV, on up to eight randomly shifted k-meshes.", "BoltzTraP2 interpolated the bands from 3,562 k-points that symmetry leaves distinct, and misses further points near the edges by about 1 meV. The crystal's lattice planes lie up to 10.0 Å apart, so each k-point near a band edge was put on a line of 16 across the zone, at right angles to those planes. As a check, the sums were repeated with lines of half as many, and with a Fourier series that is smoother from one line to the next, each time with other random shifts. That changes the given tables of Seebeck coefficients and conductivities by 2% or less, with a coefficient's size taken as at least 86 μV/K and at most 500.", "The undoped crystal's own electrons and holes change the coefficient by 10 μV/K or more up to 10¹⁹ per cm³ at 600 K and up to 10²⁰ at 900 K, and the second set's often at heavier doping and lower temperature too. Those values, of which some even have their sign reversed, hang on the gap, and on giving electrons and holes the same relaxation time.", "The highest power factor is sought among the dopings of 10¹⁷ to 10²¹ per cm³ that give the coefficient the carriers' own sign, and leave the Fermi level within 0.5 eV of the gap. At 900 K it is still rising at one of those limits. At 300 K its coefficient is under 100 μV/K in size, so the carriers' own conduction of heat would leave a poor thermoelectric.", "The remaining notes are on the crystal's structure and ground state.", "The crystal lies 17 meV per atom above another structure of this formula, a measured one (COD 9017478) in space group C2/m, whose strongest bonds, judged by their lengths, form chains.", "In r²SCAN+rVV10, a gap as narrow as this crystal's is often half the real one, or less."]}, "run_times": {"this_property": ["r²SCAN single point, 2 runs (5 atoms): 6 s (100 k-points) and 7 s (338 k-points) on 4 vCPUs (AMD EPYC).", "r²SCAN single point with band energies, 4 runs (5 atoms, 200 k-points): from 6 s (bands at 58 k-points) to 11 s (bands at 106 k-points) on 4 vCPUs (AMD EPYC), summing to 34 s.", "r²SCAN+SOC single point with band energies, 25 runs (5 atoms, 144 k-points): from 6 s (bands at 42 k-points) to 44 s (bands at 169 k-points) on 16 vCPUs, summing to 10 min.", "r²SCAN+SOC single point with band energies, 2 runs (5 atoms, 144 k-points): 12 s (bands at 8 k-points) and 13 s (bands at 12 k-points) on 4 vCPUs (AMD EPYC).", "Gaussian-process model of a hybrid's correction to the bands, 4 runs: 2 s each on 4 vCPUs (AMD EPYC), summing to 8 s.", "HSE06+SOC single point with band energies, 3 runs (5 atoms, 49 k-points, light settings): from 49 s (bands at 13 k-points) to 63 s (bands at 18 k-points) on 16 vCPUs (AMD EPYC), summing to 2.7 min.", "BoltzTraP2, band interpolation and Boltzmann transport, 2 runs (5 atoms, 6 bands): 2.4 min (2,514 irreducible k-points) and 3.8 min (3,562 irreducible k-points) on 16 vCPUs (AMD EPYC).", "BoltzTraP2, band interpolation and Boltzmann transport (5 atoms, 6 bands, 3,562 irreducible k-points): 2.3 min on 4 vCPUs (AMD EPYC).", "BoltzTraP2, band interpolation and search for valleys (5 atoms, 6 bands, 698 irreducible k-points): 30 s on 4 vCPUs (AMD EPYC).", "Together these used 5.3 vCPU-hours."]}}